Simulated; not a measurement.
{"formula": "Cu3TaS4", "space_group": "Pmn2_1", "property": "relaxed structure and formation energy", "method": {"name": "r²SCAN", "program": "dft", "known_error": "On compounds other than oxides and halides in our tests, it missed measured formation enthalpies by 0.06 eV per atom and volumes by 1.6% on average. Its competing phases and elements may have used any of our builds. Put on one zero, their energies agreed within 0.13 meV per atom in nine of ten, but about one magnetic run in fifty ended in another state."}, "notes": ["A learned potential took the relaxation's first steps, and DFT finished it. No distortion of lower symmetry was looked for, except any that an order of spins or orbitals brings, so the crystal may be unstable against one.", "The values with spin–orbit coupling rest on a further run, with no atom moved. All the others leave it out.", "The hull is built from a list of measured and predicted phases of these elements, in the same method. Most of those were relaxed by a learned potential and then loosely by DFT, which in a few left the potential's cell as it was.", "In our tests the cohesive energies of 22 transition metals missed by 0.4 eV per atom on average, and a compound carries its elements' errors in proportion.", "A label such as Cu1 counts that element's sites, in the structure's order.", "The formation energy is relative to fcc Cu, bcc Ta and orthorhombic S₈.", "r²SCAN puts Cu's and Ag's filled d levels too high, so such a compound's gap is typically 0.6 to 1.1 eV too narrow, and can close."], "values": {"formation_energy_eV_per_atom": -0.658, "energy_above_hull_meV_per_atom": 64, "cohesive_energy_eV_per_atom": 4.59, "band_gap_eV": 1.09, "gap_is_direct": false, "least_direct_gap_eV": 1.21, "density_g_per_cm3": 5.53, "volume_Å3_per_atom": 18.76, "magnetic_order": "none", "formation_energy_with_spin_orbit_eV_per_atom": -0.656, "band_gap_with_spin_orbit_eV": 1.06, "least_direct_gap_with_spin_orbit_eV": 1.16, "dimensions_of_bonding": 3, "is_polar": true, "nearest_neighbours_Å": {"Cu–S": 2.28, "Ta–S": 2.3}, "neighbours": {"Cu1": "4 S (1 at 2.28, 2 at 2.31 and 1 at 2.32 Å) [CuS₄ tetrahedron, angles 105 to 113°]", "Cu2": "4 S (1 at 2.29, 2 at 2.30 and 1 at 2.31 Å) [CuS₄ tetrahedron, angles 105 to 114°]", "Ta": "4 S (2 at 2.30 and 2 at 2.31 Å) [TaS₄ tetrahedron]", "S1": "3 Cu (1 at 2.28 and 2 at 2.30 Å) and 1 Ta at 2.30 Å", "S2": "1 Ta at 2.30 Å and 3 Cu (2 at 2.31 and 1 at 2.32 Å)", "S3": "3 Cu (1 at 2.29, 1 at 2.30 and 1 at 2.31 Å) and 1 Ta at 2.31 Å"}, "shortest_distances_of_other_pairs_Å": {"Cu–Cu": 3.69, "Cu–Ta": 3.72}, "lowest_mixture_of_other_formulas": [{"formula": "CuTaS3", "space_group": "Pnma", "share_of_atoms": 0.625, "formation_energy_eV_per_atom": -0.919, "structure_is_from": "the Materials Project"}, {"formula": "Cu3S2", "space_group": "P-42_1m", "share_of_atoms": 0.312, "formation_energy_eV_per_atom": -0.267, "structure_is_by_analogy": true}, {"formula": "Cu", "share_of_atoms": 0.062}], "energy_above_that_mixture_meV_per_atom": 0}, "measured": ["Measured on Cu3TaS4 (sulvanite, P-43m): band gap 2.75 eV.", "Measured on TaCu3S4 (P-43m): optical gap 2.7 eV (at an unstated temperature, by optical absorption)."], "structure": {"cell": {"a": 7.445, "b": 6.459, "c": 6.243}, "sites": [["Cu", "2a", 0, 0.1619, 0], ["Cu", "4b", 0.249, 0.3304, 0.4981], ["Ta", "2a", 0, 0.8297, 0.5091], ["S", "2a", 0, 0.1644, 0.6342], ["S", "2a", 0, 0.8295, 0.1412], ["S", "4b", 0.2462, 0.3377, 0.132]], "relaxed_in": "r²SCAN", "before_relaxation": {"source": "a calculated one from the Alexandria database", "space_group": "Pmn2_1", "cell": {"a": 7.504, "b": 6.5, "c": 6.284}, "sites": [["Cu", "2a", 0, 0.1619, 0], ["Cu", "4b", 0.2492, 0.3281, 0.4974], ["Ta", "2a", 0, 0.8292, 0.5095], ["S", "2a", 0, 0.164, 0.6341], ["S", "2a", 0, 0.8297, 0.1418], ["S", "4b", 0.2464, 0.3383, 0.1312]]}}, "notes_on_the_results": {"notes": ["Through its 4 S, each Cu shares corners with 8 Cu (Cu–S–Cu 105 to 112°) and 4 Ta. Through its 4 S, Ta shares corners with 12 Cu.", "The crystal lies 64 meV per atom above another structure of this formula, one from the Materials Project in space group P-43m. That structure has a formation energy of −0.722 eV per atom and 20.8 Å³ per atom, and is listed with 8 atoms in its primitive cell. On its own mesh of k-points, that structure's gap is 2.1 eV in r²SCAN. The Materials Project or the COD lists a sample in that space group.", "No moments survive from a start with parallel spins.", "The band gap is indirect, from the zone-boundary point k = (0, 0.5, 0) to a point near k = (0.1, 0, 0.44). The least direct gap lies at the zone-boundary point k = (0, 0.5, 0). Here k is in the reciprocal axes of the conventional cell."]}, "run_times": {"relaxation_and_ground_state": ["The learned potential PET-MAD, first guess at the structure, which DFT may not use (16 atoms): 12 s on 4 vCPUs (AMD EPYC).", "r²SCAN single point, 3 runs (16 atoms): from 14 s (24 k-points) to 62 s (150 k-points) on 4 vCPUs (Intel Xeon), summing to 1.8 min.", "r²SCAN relaxation (16 atoms, 36 k-points, 5 steps): 39 s on 4 vCPUs (Intel Xeon).", "r²SCAN single point with band energies (16 atoms, 36 k-points, bands at 74 k-points): 10 s on 16 vCPUs (AMD EPYC).", "r²SCAN single point with band energies, 2 runs (16 atoms, 36 k-points): 36 s (bands at 17 k-points) and 56 s (bands at 37 k-points) on 4 vCPUs (Intel Xeon).", "r²SCAN+SOC single point with band energies (16 atoms, 24 k-points, bands at 13 k-points): 20 s on 16 vCPUs (Intel Xeon).", "Together these used 25 vCPU-minutes."]}}